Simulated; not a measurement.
{"formula": "Cs4ZrO4", "space_group": "P2_1/c", "property": "lattice thermal conductivity", "of": {"temperature_K": 300}, "method": {"name": "the phonons' Boltzmann equation with three-phonon, four-phonon and isotope scattering, and wave-like tunnelling between branches, on forces from r²SCAN+rVV10", "program": "The DFT code, phono3py 4.13 and FourPhonon 1.3, with our own scripts for the force constants", "known_error": "In our test of r²SCAN near 300 K on 7 crystals with such strongly damped phonons, it was typically a factor of 1.4 from the measured value, and mostly too low."}, "notes": ["The conductivity is a mean over directions, for the perfect lattice as it is at 0 K, whether or not that survives to this temperature.", "The force constants were fitted to the forces in 70 randomly displaced supercells, with Born charges found by perturbation theory with r²SCAN.", "The strongest bonds set the cubic forces' share, which says little of a loosely held atom.", "The carriers' medians are weighted by the heat that each mode carries, and that of the free path needn't be the product of the other two. These medians follow whichever modes still carry the heat, so more scattering can raise them.", "Branches are counted from the lowest at each wavevector.", "The phonons' mesh has 147 wavevectors, and a listed mode's share of the heat is that of all its equivalent wavevectors together. The modes nearest Γ also stand for the longer waves that the mesh misses, so their shares, and those of the lowest frequencies, depend on the mesh. The four-phonon rates are sampled at random, so the lifetime and share of a mode that is scattered mostly that way can be far off.", "Tunnelling between branches is in the conductivity, and is left out of the shares of the heat and of the medians.", "An element's sites are numbered in the order in which the structure lists them.", "Wavevectors q are in the reciprocal axes of the conventional cell.", "The remaining notes are on the crystal's structure and ground state.", "The gap in r²SCAN+rVV10 is typically 20 to 30% too narrow, by our tests."], "caution": "Some of these results are doubtful; see the notes after them.", "structure": {"cell": {"a": 7.136, "b": 19.709, "c": 7.097, "beta": 112.64}, "sites": [["Cs", "4e", 0.1524, 0.0836, 0.2222], ["Cs", "4e", 0.2, 0.2173, 0.674], ["Cs", "4e", 0.2821, 0.0162, 0.7525], ["Cs", "4e", 0.3238, 0.6877, 0.3296], ["Zr", "4e", 0.2459, 0.6226, 0.8056], ["O", "4e", 0.0776, 0.6913, 0.6115], ["O", "4e", 0.0904, 0.595, 0.9724], ["O", "4e", 0.2872, 0.5481, 0.6387], ["O", "4e", 0.5018, 0.6661, 0.9875]], "relaxed_in": "r²SCAN+rVV10", "starting_structure": "a measured one from the Crystallography Open Database"}, "values": {"conductivity_W_per_m_K": 0.59, "conductivity_by_axis_W_per_m_K": {"a": 0.55, "b": 0.56, "c": 0.65}, "isotopically_pure_conductivity_W_per_m_K": 0.59, "conductivity_in_100_nm_grains_W_per_m_K": 0.55, "conductivity_by_axis_within_one_100_nm_grain_W_per_m_K": {"a": 0.52, "b": 0.53, "c": 0.6}, "frequency_below_which_heat_is_carried_in_100_nm_grains_cm-1": {"50%": 28, "90%": 266}, "percent_of_heat_by_the_lowest_three_branches_in_100_nm_grains": 43, "lattice_thermal_diffusivity_mm2_per_s": 0.41, "isochoric_heat_capacity_MJ_per_m3_K": 1.45, "heat_carriers": {"median_free_path_nm": 7.2, "median_speed_km_per_s": 1.3, "median_lifetime_ps": 5.5, "percent_of_heat_capacity_that_carries_half_the_heat": 1.0}, "frequency_below_which_heat_is_carried_cm-1": {"50%": 26, "90%": 258}, "percent_of_heat_by_frequency_cm-1": {"0 to 100": 85, "100 to 200": 3, "200 to 300": 5, "300 to 400": 1, "400 to 500": 0, "500 to 600": 3, "over 600": 2}, "percent_of_heat_by_branch": {"1": 14, "2": 21, "3": 13, "4": 7, "5": 9, "6": 2, "7 to 108": 35}, "modes_that_carry_the_most_heat": [{"branch": 3, "at": "q = (0, 0, 1/7)", "equivalent_wavevectors": 2, "frequency_cm-1": 23, "speed_km_per_s": 2.9, "lifetime_ps": 10, "percent_of_heat": 3.4}, {"branch": 5, "at": "q = (0, 1/3, 1/7)", "equivalent_wavevectors": 4, "frequency_cm-1": 26, "speed_km_per_s": 2.6, "lifetime_ps": 7.2, "percent_of_heat": 3.0}, {"branch": 2, "at": "q = (0, 1/3, 0)", "equivalent_wavevectors": 2, "frequency_cm-1": 8, "speed_km_per_s": 1.5, "lifetime_ps": 39, "percent_of_heat": 2.6}, {"branch": 2, "at": "q = (1/7, 0, 0)", "equivalent_wavevectors": 2, "frequency_cm-1": 10, "speed_km_per_s": 1.8, "lifetime_ps": 21, "percent_of_heat": 2.5}, {"branch": 2, "at": "q = (1/7, 0, −1/7)", "equivalent_wavevectors": 2, "frequency_cm-1": 14, "speed_km_per_s": 1.7, "lifetime_ps": 20, "percent_of_heat": 2.4}, {"branch": 2, "at": "q = (1/7, 1/3, 0)", "equivalent_wavevectors": 4, "frequency_cm-1": 13, "speed_km_per_s": 1.5, "lifetime_ps": 17, "percent_of_heat": 2.3}, {"branch": 5, "at": "q = (1/7, 1/3, −1/7)", "equivalent_wavevectors": 4, "frequency_cm-1": 29, "speed_km_per_s": 2.5, "lifetime_ps": 5.9, "percent_of_heat": 2.2}, {"branch": 1, "at": "q = (1/7, 1/3, 0)", "equivalent_wavevectors": 4, "frequency_cm-1": 12, "speed_km_per_s": 1.5, "lifetime_ps": 16, "percent_of_heat": 2.2}], "heat_capacity_weighted_anharmonic_linewidth_percent_of_frequency": 6.4, "cubic_forces_at_classical_thermal_displacements_percent_of_harmonic": 21, "four_phonon_percent_of_heat_carrying_phonons_scattering": 17, "tunnelling_percent_of_conductivity": 46}, "ground_state": {"method": "r²SCAN+rVV10", "program": "dft", "energy_above_hull_meV_per_atom": 0, "magnetic_order": "none"}, "notes_on_the_results": {"notes": ["The conductivity would be 14% higher without four-phonon scattering, and unchanged in the relaxation-time approximation.", "Our own correction for the longest sound waves, which phono3py's mesh samples poorly, gives 8% of the conductivity.", "The grains' walls are taken to scatter every phonon. The conductivity in grains includes 0.27 W/(m K) of tunnelling, which was calculated again with the walls' scattering added to the modes' widths. The values by axis within one grain include tunnelling.", "Tunnelling isn't calculated again for the mean values without four-phonon scattering and with one isotope of each element, but is held at 0.27 W/(m K).", "By the fitted force constants, the lowest optical mode at Γ is 22 cm⁻¹, with 83% of its kinetic energy on Cs (32% on Cs2 and 30% on Cs4); and the lowest mode of the waves that double the cell, at q = (0, 1/2, 0), is 9 cm⁻¹, with 77% of its kinetic energy on Cs (20% on Cs4 and 20% on Cs3) and 13% on Zr. Under 40 cm⁻¹ the fit can be off by tens of cm⁻¹, and can hide a weak instability. A mode can be low because its atoms are heavy, so these shares needn't show which atom is held most loosely.", "At 300 K its phonons are strongly damped. Heat then also shifts their frequencies, which is left out, and can change the value by a third or more.", "A separate calculation of its harmonic spectrum, by frozen waves, found no imaginary mode at its own wavevectors."]}, "run_times": {"this_property": ["Drawing of randomly displaced supercells: 5 s on 4 vCPUs (AMD EPYC).", "r²SCAN+rVV10 single point, 74 runs: from 15 s (108 atoms, 1 k-point) to 3.3 min (180 atoms, 2 k-points) on 16 vCPUs (Intel Xeon), summing to 59 min.", "r²SCAN DFPT permittivity and Born charges with their ground state (36 atoms, 12 k-points, further k-points of its own for the field's response): 70 s on 16 vCPUs (Intel Xeon).", "phono3py and FourPhonon, phonon Boltzmann transport with three-phonon scattering and randomly sampled four-phonon processes, after a fit of force constants to given forces (36 atoms, 147 three-phonon q-points): 15 min on 16 vCPUs (Intel Xeon).", "Together these used 20 vCPU-hours."]}}